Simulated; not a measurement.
{"formula": "Sn3MoF9", "space_group": "Cc", "property": "band gap and magnetic moments under pressure", "method": {"name": "r²SCAN+U (U = 2.7 eV on Mo), from cells of slightly less and more volume with the shape and atoms relaxed, at 0 K", "program": "dft", "known_error": "In our tests of r²SCAN on nine mostly stiff crystals without moments, the gap's dE/d ln V was on average 1.0 eV from the measured one and its dE/dP 7 meV per GPa, though a soft crystal's error per GPa can be many times that, and those tests say nothing of a magnet's slopes."}, "notes": ["The slopes leave out spin–orbit coupling, which can change them.", "The remaining notes are on the crystal's structure and ground state.", "The gap in r²SCAN+U may be too narrow, but a U on Mo or W can also open a gap in a crystal that is really a metal.", "r²SCAN+U can choose the wrong magnetic order, or give one to a crystal that really has none."], "caution": "Some of these results are doubtful; see the notes after them.", "structure": {"cell": {"a": 11.619, "b": 7.524, "c": 12.498, "beta": 108.96}, "sites": [["Sn", "4a", 0, 0.2072, 0], ["Sn", "4a", 0.132, 0.1318, 0.3252], ["Sn", "4a", 0.4921, 0.1912, 1.0405], ["Mo", "4a", 0.3102, 0.5482, 0.678], ["F", "4a", 0.0386, 0.2693, 0.1743], ["F", "4a", 0.2006, 0.2767, 0.0618], ["F", "4a", 0.0737, 0.0518, 0.5492], ["F", "4a", 0.1605, 0.379, 0.6569], ["F", "4a", 0.2696, 0.3208, 0.3062], ["F", "4a", 0.3558, 0.4286, 0.548], ["F", "4a", 0.4617, 0.2962, 0.1964], ["F", "4a", 0.6008, 0.1644, 0.9224], ["F", "4a", 0.4302, 0.3994, 0.8066]], "relaxed_in": "r²SCAN+U (U = 2.7 eV on Mo)", "starting_structure": "a calculated one from the Alexandria database"}, "values": {"gap_slope_with_pressure_meV_per_GPa": null, "gap_slope_with_log_volume_eV": null, "least_direct_gap_slope_with_log_volume_eV": 1.76, "log_moment_slope_with_log_volume": 0.0, "hydrostatic_bulk_modulus_GPa": 13.0}, "ground_state": {"method": "r²SCAN+U", "program": "dft", "energy_above_hull_meV_per_atom": 38, "band_gap_eV": 3.22, "band_gap_with_spin_orbit_eV": 3.2, "magnetic_order": "ferromagnetic", "kind_of_order_is_decided_in_this_method": false}, "notes_on_the_results": {"notes": ["With 2% less and more volume (steps of 0.02 in ln V), and the shape and atoms relaxed, in the same magnetic order, the pressure changes by +0.28 and −0.24 GPa, which is a bulk modulus of 13.0 GPa. Each 1% of volume changes a by 0.01%, b by 0.50% and c by 0.48%, and the angles too.", "The r²SCAN+U gap changes by −34 meV when squeezed and by +25 meV when stretched. Those make no single slope, as the bottom of the conduction bands moves to another k-point when squeezed. The squeezed side alone gives a dE/d ln V of 1.72 eV and the stretched side 1.27, and neither counts as a result.", "The least direct gap changes by −36 meV when squeezed and by +35 meV when stretched, so its dE/d ln V is 1.76 eV and its dE/dP is −135.8 meV per GPa.", "The integral of the spin density's size, which is 0.24 μB per atom, changes by −0.01% when squeezed and by +0.01% when stretched, so d ln m/d ln V is 0.00. The net moment doesn't change.", "The remaining notes are on the crystal's structure and ground state.", "The crystal's relaxation moved far from the starting structure.", "The magnetic order is undecided, since the lowest states are too close to rank with confidence."]}, "run_times": {"this_property": ["r²SCAN+U relaxation in a fixed cell, 9 runs (26 atoms, 72 k-points, spin-polarised): from 39 s (2 steps) to 2.3 min (5 steps) on 16 vCPUs, summing to 13 min.", "r²SCAN+U single point with band energies, 3 runs (26 atoms, 72 k-points, bands at 44 k-points, spin-polarised): 42 to 82 s each on 16 vCPUs, summing to 3.0 min.", "Together these used 4.2 vCPU-hours."]}}